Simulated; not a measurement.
{"formula": "AgPdF6", "space_group": "Cc", "property": "magnetic ground state among collinear orders", "method": {"name": "r²SCAN", "program": "dft", "known_error": "On insulators without a U in our tests, it told rightly whether a magnet has a net moment or is an antiferromagnet in 124 of 135, missed measured ordered moments by 0.4 μB on average, and gave an order to 9 of 22 that really have none. Its competing phases and elements may have used any of our builds. Put on one zero, their energies agreed within 0.13 meV per atom in nine of ten, but about one magnetic run in fifty ended in another state."}, "notes": ["The moments are spins alone, and a site's is that within a sphere whose radius is about 0.4 of its atom's shortest bond.", "A label such as F1 counts that element's sites, in the structure's order."], "caution": "Some of these results are doubtful; see the notes after them.", "values": {"magnetic_order": "ferromagnetic", "kind_of_order_is_decided_in_this_method": true, "net_moment_μB_per_formula_unit": 1.0, "magnetisation_T": 0.11, "site_moments_μB": {"Ag": 0.55, "Pd": 0.05, "F1": 0.07, "F6": 0.07, "F2": 0.1, "F4": 0.1}, "list_of_orders_from_another_structure_or_filling": [{"order": "parallel spins", "energy_meV_per_magnetic_atom": 0}, {"order": "spins opposed in none of the Ag–Ag pairs at 4.99 Å and half at 5.65 Å", "energy_meV_per_magnetic_atom": 14.1}, {"order": "spins opposed in 2/3 of the Ag–Ag pairs at 4.99 Å and 2/3 at 5.65 Å", "energy_meV_per_magnetic_atom": 19.8}, {"order": "spins opposed in none of the Ag–Ag pairs at 4.99 Å and all at 5.65 Å", "energy_meV_per_magnetic_atom": 27}]}, "structure": {"cell": {"a": 4.99, "b": 8.648, "c": 9.748, "beta": 91.53}, "sites": [["Ag", "4a", 0, 0.1644, 0], ["Pd", "4a", 0.0135, 0.4749, 0.7493], ["F", "4a", 0.1587, 0.3635, 0.3655], ["F", "4a", 0.1859, 0.3195, 0.8665], ["F", "4a", 0.2114, 0.0308, 0.3622], ["F", "4a", 0.3293, 0.49, 0.6359], ["F", "4a", 0.3522, 0.1274, 0.6348], ["F", "4a", 0.362, 0.1817, 0.1306]], "relaxed_in": "r²SCAN", "starting_structure": "a calculated one from the Alexandria database"}, "ground_state": {"method": "r²SCAN", "program": "dft", "energy_above_hull_meV_per_atom": 0}, "notes_on_the_results": {"notes": ["By their coarse meshes of k-points, the list's energies can be several meV off.", "The runs in the list of orders had another structure, spin state or filling of the orbitals than the ground state, so their energies don't measure the coupling of its spins.", "The crystal's relaxation began in space group P-31c with 16 atoms in the primitive cell, and didn't keep that symmetry.", "This is the lowest state found from 13 collinear starts. The list's distances and energies, per Ag, are from rougher runs with fewer k-points, on the structure to which parallel spins first relaxed. With the two compared states relaxed and with the full k-points, the best other state (spins opposed in none of the pairs at 4.99 Å and all at 5.65 Å) lies 5.2 meV per Ag higher. The list leaves out further states, from +28 up.", "Parallel spins gain 165 meV per Ag on leaving the crystal's symmetry, under which the electrons share a degenerate level's orbitals equally. That comes from filling some of those orbitals rather than others, together with the distortion, and mostly from the filling if the atoms hardly move.", "Without a U, the gap in r²SCAN of a compound with moments on an open d shell can be several times too narrow."]}}